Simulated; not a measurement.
{"formula": "BaSi", "space_group": "Cmcm", "property": "surface energy and work function", "of": {"face": "(0 0 1)", "termination": "half a plane of BaSi, with BaSi at 2.07 Å beneath it as cut"}, "method": {"name": "r²SCAN on a slab", "program": "dft", "known_error": "In our r²SCAN tests, work functions were 0.2 eV too low on average and up to 0.7 (37 faces of 16 crystals), and five elements' mean surface energies within 21% of measurement; compounds' are untested."}, "notes": ["Those differ slightly, which adds to the error of any difference between the runs, and can by itself fail a check.", "The surface stress is rough: in our test on one face of a metal, it went from 0.8 to 1.9 N/m with the mesh and the thickness.", "The cut leaves half of one plane on each side, and a face that ends in a whole plane can have very different values.", "The cut breaks 16.4 Ba–Ba (3.94 to 4.22 Å), 16.4 Ba–Si (3.42 to 3.47 Å) and 3.3 Si–Si (2.49 Å) bonds per nm², for the two new faces together.", "The slab is bare and stoichiometric. A learned potential (PET-OMat) chose its cut and starting positions, from which r²SCAN relaxed it. A reconstruction may have been missed, and no other thickness was tried."], "caution": "The crystal's structure or ground state is in some doubt; see the notes after the results.", "structure": {"cell": {"a": 5.063, "b": 12.053, "c": 4.146}, "sites": [["Ba", "4c", 0, 0.1392, 0.25], ["Si", "4c", 0, 0.4425, 0.25]], "relaxed_in": "r²SCAN", "starting_structure": "a measured one from the Crystallography Open Database", "slab": {"atoms": 32, "thickness_A": 16.6, "surface_cell": {"a": 6.54, "b": 9.69, "gamma": 74.4}}}, "values": {"surface_energy_J_per_m2": 0.58, "work_function_eV": 2.4, "tensile_surface_stress_averaged_over_directions_N_per_m": 0.6, "outer_atoms_move_out_from_slab_middle_A": {"Ba": 0.06, "Si": -0.28}}, "ground_state": {"method": "r²SCAN", "program": "dft", "energy_above_hull_meV_per_atom": 0, "magnetic_order": "none"}, "notes_on_the_results": {"notes": ["The slab has a gap of 0.14 eV, at whose middle the Fermi level is taken.", "Another cut of this face gives 0.51 J/m².", "The remaining notes are on the crystal's structure and ground state.", "Learned potentials relaxed some other structures of this formula and put them higher, and DFT didn't calculate them, so one may still be lower."]}, "run_times": {"this_property": ["The learned potential PET-OMat, first guess at the structure, which DFT may not use (4 atoms): 9 s on 4 vCPUs (AMD EPYC).", "The learned potential PET-OMat, screening and relaxations of candidate slabs, 3 runs (at most 112 atoms): from 17 s (1 face) to 69 s (12 faces) on 16 vCPUs, summing to 1.9 min.", "r²SCAN relaxation in a fixed cell, 4 runs (cell with vacuum, 4 steps): from 10 s (12 atoms, 54 k-points) to 67 s (32 atoms, 24 k-points) on 16 vCPUs, summing to 1.8 min.", "r²SCAN single point, 2 runs (12 atoms, cell with vacuum): 14 s (154 k-points) and 14 s (126 k-points) on 16 vCPUs (AMD EPYC).", "r²SCAN single point, 3 runs (4 atoms): from 23 s (1,936 k-points) to 24 s (1,694 k-points) on 4 vCPUs (AMD EPYC), summing to 70 s.", "r²SCAN single point, 3 runs: from 18 s (16 atoms, 121 k-points, cell with vacuum) to 60 s (32 atoms, 54 k-points, cell with vacuum) on 16 vCPUs (AMD EPYC), summing to 98 s.", "r²SCAN single point with band energies (32 atoms, 54 k-points, bands at 17 k-points, cell with vacuum): 91 s on 16 vCPUs (AMD EPYC).", "Together these used 2.0 vCPU-hours.", "These runs were for 4 cuts of its faces together."]}}